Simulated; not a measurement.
{"formula": "CaYCuSeS2", "space_group": "Cmcm", "property": "electronic permittivity and Born charges", "method": {"name": "HSE06 perturbation theory, with the ions held, on the structure from r²SCAN", "program": "dft", "known_error": "In our tests of HSE06 on 19 crystals without moments, the electronic permittivity was typically 2% from the measured one, and at worst 35% too low."}, "notes": ["The indices and the reflectance, at normal incidence, hold well below the gap and above the vibrations, and the polarisability is by Clausius and Mossotti's relation. A single permittivity is a mean over directions, and the single index and the reflectance follow from the mean electronic permittivity. The principal indices are listed lowest first, and the birefringence is their spread.", "Tensors have x along a and y in the plane of a and b, and a Born tensor is that of the atom at its site's listed position, with a row for each direction of the field.", "The structure's stability wasn't tested in HSE06.", "The remaining notes are on the crystal's structure and ground state.", "r²SCAN puts Cu's and Ag's filled d levels too high, so such a compound's gap is typically 0.6 to 1.1 eV too narrow, and can close."], "caution": "Some of these results are doubtful; see the notes after them.", "structure": {"cell": {"a": 3.881, "b": 12.866, "c": 10.539}, "sites": [["Ca", "4c", 0, 0.2316, 0.25], ["Y", "4a", 0, 0, 0], ["Cu", "4c", 0, 0.5242, 0.25], ["Se", "4c", 0, 0.9058, 0.25], ["S", "8f", 0, 0.3651, 0.5788]], "relaxed_in": "r²SCAN", "starting_structure": "a calculated one from the Open Quantum Materials Database"}, "values": {"electronic_permittivity": 5.88, "refractive_index": 2.43, "principal_refractive_indices": [2.327, 2.472, 2.477], "birefringence": 0.15, "reflectance_below_the_gap": 0.173, "electronic_polarisability_Å3_per_formula_unit": 19.5, "electronic_permittivity_tensor": [[6.13, 0, 0], [0, 5.41, 0], [0, 0, 6.11]], "born_charges_e": [{"site": "Ca", "mean": 2.77, "tensor": [[2.8, 0, 0], [0, 3.32, 0], [0, 0, 2.2]]}, {"site": "Y", "mean": 3.67, "tensor": [[4.22, 0, 0], [0, 2.28, 0.1], [0, 0.42, 4.5]]}, {"site": "Cu", "mean": 0.38, "tensor": [[0.49, 0, 0], [0, 0.47, 0], [0, 0, 0.17]]}, {"site": "Se", "mean": -2.21, "tensor": [[-2.03, 0, 0], [0, -2.0, 0], [0, 0, -2.61]]}, {"site": "S", "mean": -2.3, "tensor": [[-2.74, 0, 0], [0, -2.04, 0.37], [0, 0.55, -2.13]]}]}, "ground_state": {"method": "r²SCAN", "program": "dft", "energy_above_hull_meV_per_atom": 11, "magnetic_order": "none"}, "notes_on_the_results": {"notes": ["Those differ slightly, which adds to the error of any difference between the runs, and can by itself fail a check.", "The field's k-mesh was a little too coarse. So HSE06's response is corrected by two thirds of the change that r²SCAN shows from that mesh to a converged one, since HSE06's electronic permittivity changed by about that share in our tests. Uncorrected, the mean electronic permittivity is 5.76.", "Where the gap without exact exchange is narrow or closed, as it is here, HSE06's electronic permittivity can be far off."]}, "run_times": {"this_property": ["HSE06 single point (12 atoms, 24 k-points): 20 s on 16 vCPUs (AMD EPYC).", "HSE06 DFPT permittivity and Born charges with their ground state (12 atoms, 24 k-points): 24 min on 16 vCPUs (AMD EPYC).", "r²SCAN DFPT permittivity and Born charges with their ground state (12 atoms, 24 k-points): 3.1 min on 4 vCPUs (AMD EPYC).", "r²SCAN DFPT permittivity and Born charges with their ground state (12 atoms, 81 k-points, further k-points of its own for the field's response): 36 s on 16 vCPUs (AMD EPYC).", "Together these used 6.8 vCPU-hours."]}}